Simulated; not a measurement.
{"formula": "C7H7ClCuN", "space_group": "P2_1/c", "property": "relaxed structure and formation energy", "method": {"name": "r²SCAN+rVV10", "program": "dft", "known_error": "On molecular and organic crystals with hydrogen in our tests, none with a Hubbard U, it put 14 formation energies 0.1 eV per atom below their measured enthalpies, and made volumes 5% too small, on average. Its competing phases and elements may have used any of our builds. Put on one zero, their energies agreed within 0.13 meV per atom in nine of ten, but about one magnetic run in fifty ended in another state."}, "notes": ["The hull is built from a list of measured and predicted phases of these elements, in the same method. Most of those were relaxed by a learned potential and then loosely by DFT, which in a few left the potential's cell as it was.", "In our tests the cohesive energies of 22 transition metals missed by 0.4 eV per atom on average, and a compound carries its elements' errors in proportion.", "The formation energy leaves out zero-point energy, which matters with so much hydrogen.", "An organic compound can lie far above the hull and still keep, since its bonds change only over high barriers.", "The groups are judged by their atoms' distances, and leave out bonds to metals.", "A label such as H1 counts that element's sites, in the structure's order.", "The formation energy is relative to N₂ molecules, H₂ molecules, fcc Cu, graphite and Cl₂ molecules.", "Our list of phases has no other structure of this formula, so none was compared.", "r²SCAN binds monovalent Cu in halides too weakly against divalent Cu and the metal, by 0.3 to 0.5 eV for each Cu atom in our tests against measurement. So it makes the real CuCl, CuBr and CuI unstable, and halides with less Cu too stable.", "r²SCAN+rVV10 puts Cu's and Ag's filled d levels too high, so such a compound's gap is typically 0.6 to 1.1 eV too narrow, and can close."], "structure": {"cell": {"a": 7.858, "b": 9.354, "c": 10.476, "beta": 109.89}, "sites": [["N", "4e", 0.1641, 0.0112, 0.2879], ["H", "4e", 0.036, 0.5717, 0.1352], ["H", "4e", 0.1118, 0.7073, 0.5231], ["H", "4e", 0.198, 0.2195, 0.5852], ["H", "4e", 0.2793, 0.0594, 0.8005], ["H", "4e", 0.341, 0.5646, 0.6971], ["H", "4e", 0.4861, 0.1308, -0.0092], ["H", "4e", 0.5238, 0.2448, 0.1406], ["Cu", "4e", 0.3531, 0.1219, 0.4248], ["C", "4e", 0.0079, 0.5098, 0.2131], ["C", "4e", 0.0721, 0.6463, 0.5963], ["C", "4e", 0.1076, 0.1455, 0.9073], ["C", "4e", 0.1449, 0.0649, 0.8072], ["C", "4e", 0.2014, 0.5674, 0.6934], ["C", "4e", 0.2457, 0.2247, 0.0127], ["C", "4e", 0.4315, 0.2085, 0.0436], ["Cl", "4e", 0.3921, 0.5748, 0.1177]], "relaxed_in": "r²SCAN+rVV10", "before_relaxation": {"source": "a measured one from the Crystallography Open Database", "space_group": "P2_1/c", "cell": {"a": 7.938, "b": 9.46, "c": 10.749, "beta": 109.49}, "sites": [["N", "4e", 0.1601, 0.0088, 0.2897], ["H", "4e", 0.04, 0.5566, 0.1507], ["H", "4e", 0.1079, 0.6976, 0.5425], ["H", "4e", 0.1992, 0.2438, 0.5797], ["H", "4e", 0.2592, 0.0654, 0.8044], ["H", "4e", 0.3166, 0.5671, 0.6987], ["H", "4e", 0.4588, 0.1265, 0.0021], ["H", "4e", 0.489, 0.2224, 0.1328], ["Cu", "4e", 0.3503, 0.1178, 0.4265], ["C", "4e", 0.01, 0.5057, 0.2143], ["C", "4e", 0.0735, 0.6451, 0.6031], ["C", "4e", 0.1032, 0.1457, 0.9026], ["C", "4e", 0.143, 0.0677, 0.8064], ["C", "4e", 0.1993, 0.5669, 0.6983], ["C", "4e", 0.2389, 0.2249, 0.0071], ["C", "4e", 0.4191, 0.2072, 0.0407], ["Cl", "4e", 0.394, 0.5756, 0.1162]]}}, "values": {"formation_energy_eV_per_atom": -0.09, "energy_above_hull_meV_per_atom": 216, "cohesive_energy_eV_per_atom": 4.83, "band_gap_eV": 2.27, "gap_is_direct": false, "least_direct_gap_eV": 2.31, "density_g_per_cm3": 1.87, "volume_Å3_per_atom": 10.65, "magnetic_order": "none", "covalent_groups_of_non_metals_per_formula_unit": {"C7H7N": 1}, "dimensions_of_bonding": 2, "is_polar": false, "nearest_neighbours_Å": {"H–C": 1.08, "N–C": 1.34, "C–C": 1.38, "N–Cu": 1.97, "Cu–Cl": 2.24}, "neighbours": {"N": "2 C at 1.34 and 1.35 Å (117° apart) and 1 Cu at 1.97 Å", "H1, H2, H3, H4, H5, H6 and H7": "1 C at 1.08 to 1.09 Å", "Cu": "1 N at 1.97 Å, 2 C at 1.98 and 2.04 Å and 2 Cl at 2.24 and 2.67 Å", "C1 and C5": "1 H at 1.08 Å, 1 N at 1.34 to 1.35 Å and 1 C at 1.38 Å (N–C–C 123°)", "C2 and C4": "1 H at 1.08 Å and 2 C at 1.38 to 1.40 Å (C–C–C 120°)", "C3": "3 C (2 at 1.40 and 1 at 1.46 Å)", "C6": "1 H at 1.09 Å, 2 C at 1.39 and 1.46 Å (C–C–C 125°) and 1 Cu at 2.04 Å", "C7": "2 H at 1.08 and 1.09 Å (116° apart), 1 C at 1.39 Å and 1 Cu at 1.98 Å (C–C–Cu 72°)", "Cl": "2 Cu at 2.24 and 2.67 Å (82° apart)"}, "shortest_distances_of_other_pairs_Å": {"Cu–Cu": 3.25}, "lowest_mixture_of_other_formulas": [{"formula": "C", "share_of_atoms": 0.368}, {"formula": "NH4Cl", "space_group": "P-43m", "share_of_atoms": 0.353, "formation_energy_eV_per_atom": -0.706, "structure_is_from": "the Materials Project"}, {"formula": "CH4", "space_group": "I-43m", "share_of_atoms": 0.221, "formation_energy_eV_per_atom": -0.258, "structure_is_from": "the Materials Project"}, {"formula": "Cu", "share_of_atoms": 0.059}], "energy_above_that_mixture_meV_per_atom": 216}, "measured": ["Measured at 295 K: a = 7.938 Å, b = 9.460 Å, c = 10.749 Å and β = 109.49° (Organometallics, 2002; COD 4060781). The relaxed volume is 4.8% smaller. In the measured cell, the relaxed fractional coordinates put every atom but H within 0.10 Å of its measured place, and every H within 0.34 Å. A measured place of H is often rough, above all where it was found with X-rays, which hardly see H and put it too near the atom that it is bonded to."], "notes_on_the_results": {"notes": ["DFT reaches this structure both by itself and after a learned potential has taken the relaxation's first steps. No distortion of lower symmetry was looked for, except any that an order of spins or orbitals brings, so the crystal may be unstable against one.", "Through its 1 N and 2 Cl, Cu shares an edge with 1 Cu. That count leaves out C.", "The strongest bonds, judged by their lengths, form layers, and the shortest contact between those is H–H at 2.60 Å. Between atoms other than H it is C–C at 3.36 Å.", "No moments survive from a start with parallel spins.", "The band gap is indirect, from Γ to the zone-boundary point k = (0.5, 0.5, −0.5). The least direct gap lies at Γ. Here k is in the reciprocal axes of the conventional cell."]}, "run_times": {"relaxation_and_ground_state": ["The learned potential PET-MAD, first guess at the structure, which DFT may not use (68 atoms): 37 s on 4 vCPUs (AMD EPYC).", "r²SCAN+rVV10 single point, 2 runs (68 atoms, 18 k-points, spin-polarised): 15 to 19 s each on 16 vCPUs (AMD EPYC).", "r²SCAN+rVV10 relaxation, 5 runs (68 atoms): from 15 s (16 k-points, 2 steps) to 50 s (18 k-points, 14 steps) on 16 vCPUs (AMD EPYC), summing to 2.3 min.", "r²SCAN+rVV10 single point with band energies, 2 runs (68 atoms, 16 k-points): 17 s (bands at 25 k-points) and 27 s (bands at 63 k-points) on 16 vCPUs (AMD EPYC).", "Together these used 60 vCPU-minutes."]}}